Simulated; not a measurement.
{"formula": "Sr4Nb2O9", "space_group": "P-1", "property": "spin–orbit splittings at the band edges", "method": {"name": "r²SCAN with spin–orbit coupling", "program": "dft", "known_error": "In our tests on 11 semiconductors with no atom heavier than tellurium, r²SCAN's split-off energies were typically 5% under the measured ones (in Carrier and Wei, arXiv:cond-mat/0403409), while its gaps are usually too narrow, and its spin splittings have had only one test against measurement (Sakano et al., arXiv:1205.3005)."}, "notes": ["The bands, and so the gap, were made self-consistent with spin–orbit coupling, with no atom moved.", "The crystal has an inversion, which with time reversal keeps every level twofold, so no band's spins are split.", "Coordinates of k are in the reciprocal axes of the conventional cell.", "The remaining notes are on the crystal's structure and ground state.", "The gap in r²SCAN is typically 20 to 30% too narrow, by our tests."], "caution": "The crystal's structure or ground state is in some doubt; see the notes after the results.", "structure": {"cell": {"a": 5.787, "b": 5.803, "c": 14.895, "alpha": 89.99, "beta": 88.73, "gamma": 60.2}, "sites": [["Sr", "2i", -0.0037, 0.0138, 0.236], ["Sr", "2i", 0.3173, 0.3407, 0.0782], ["Sr", "2i", 0.3346, 0.3187, 0.5717], ["Sr", "2i", 0.3422, 0.3409, 0.3345], ["Nb", "1a", 0, 0, 0], ["Nb", "1b", 0, 0, 0.5], ["Nb", "2i", 0.3501, 0.3228, 0.8354], ["O", "2i", 0.1049, 0.4698, 0.7443], ["O", "2i", 0.1167, 0.1923, 0.9124], ["O", "2i", 0.1322, 0.6834, 0.9153], ["O", "2i", 0.2046, 0.9279, 0.6169], ["O", "2i", 0.2343, 0.1197, 0.4436], ["O", "2i", 0.2493, 0.6413, 0.453], ["O", "2i", 0.3585, 0.8337, 0.0513], ["O", "2i", 0.4155, 0.5624, 0.2057], ["O", "2i", 0.4437, 0.0242, 0.2092]], "relaxed_in": "r²SCAN", "starting_structure": "a calculated one from the Alexandria database"}, "values": {"r²SCAN_gap_without_the_coupling_eV": 2.13, "r²SCAN_gap_with_the_coupling_eV": 2.13, "valence_top_at": "near k = (0.5, 0, 0.17)", "conduction_bottom_at": "Γ", "valence_spin_splitting_meV": 0, "valence_spin_splitting_coefficient_α_eV_Å": 0, "conduction_spin_splitting_meV": 0, "conduction_spin_splitting_coefficient_α_eV_Å": 0}, "ground_state": {"method": "r²SCAN", "program": "dft", "energy_above_hull_meV_per_atom": 29, "magnetic_order": "none"}, "notes_on_the_results": {"notes": ["Without the coupling, neither edge is a threefold level that lies clear of the other bands, so no split-off energy is given.", "The remaining notes are on the crystal's structure and ground state.", "The crystal lies 29 meV per atom above another structure of this formula, one from the Materials Project in space group P6_3/m."]}, "run_times": {"this_property": ["r²SCAN+SOC single point with band energies (30 atoms, 24 k-points, with a search for the band edges over many further k-points): 44 s on 16 vCPUs (AMD EPYC)."]}}